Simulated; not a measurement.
{"formula": "Cr2N", "space_group": "P-31m", "property": "dilute substitutional solute", "of": {"solute": "Si"}, "method": {"name": "r²SCAN supercell, relaxed in a fixed cell and corrected for its strain", "program": "dft", "known_error": "In pure non-magnetic metals, plain r²SCAN missed 22 measured heats of solution by 0.13 eV on average and up to 0.5, 32 changes of volume by 0.6 Å³ and up to 3.8, with transition metals' the worst, and 18 bindings with a vacancy by 0.07 eV and up to 0.2, and all three heats at saturation were 0.3 to 0.7 eV too high; no compound was checked; no magnet was checked in this functional."}, "notes": ["One atom of Si took the place of one of Cr or N in an antiferromagnetic supercell of 72 atoms that repeats every 9.7 Å, and the atoms were relaxed in the fixed cell. Each of four unlike sites was calculated.", "An element's sites are numbered in the order in which the structure lists them.", "The remaining notes are on the crystal's structure and ground state.", "A real form can lie above another if it is made at high pressure or temperature. DFT can also misrank two forms, as r²SCAN puts rutile above anatase, and hcp Co above bcc.", "r²SCAN can give a metal moments that are too large, or that the real one lacks, and can choose the wrong order.", "r²SCAN puts the magnetic metals Cr, Fe and Co too low in energy beside many of their compounds, so this crystal's energy above the hull may be too high."], "caution": "The crystal's structure or ground state is in some doubt; see the notes after the results.", "structure": {"cell": {"a": 4.852, "c": 4.534}, "sites": [["Cr", "6k", 0.3353, 0, 0.2454], ["N", "1a", 0, 0, 0], ["N", "2d", "1/3", "2/3", 0.5]], "relaxed_in": "r²SCAN", "starting_structure": "a measured one from the Crystallography Open Database"}, "values": {"replaces": "Cr", "heat_of_solution_from_its_element_eV": 1.45, "chemical_potential_of_the_replaced_atom_for_that_heat_from_its_element_eV": 0.0, "heat_of_solution_at_saturation_eV": 2.15, "change_of_volume_Å3_per_solute_atom": 2.3}, "ground_state": {"method": "r²SCAN", "program": "dft", "energy_above_hull_meV_per_atom": 138, "magnetic_order": "antiferromagnetic"}, "notes_on_the_results": {"notes": ["Its heat of solution on Cr is 1.45 eV, counted from Si (space group Fd-3m). By these energies the host lies above a mixture of other phases, and so can't grow in equilibrium. The conditions that those would set stand in for its growth, with a chemical potential, counted from the element at 0 K, of 0.00 eV for Cr. The heat would be 1.73 eV on Cr, 2.63 eV on N1 and 3.00 eV on N2. At saturation the heat on Cr is 2.15 eV, with chemical potentials, counted from the elements at 0 K, of −0.69 eV for Si and 0.00 eV for Cr, in equilibrium with elemental Cr, solid CrN from the Materials Project and solid Si₃N₄ from the Materials Project. The higher the heat at saturation, the less dissolves. The host lies 138 meV per atom above its competing phases of other formulas, and is taken as level with them for the chemical potentials, which is a convention: setting them by the host and some of those phases could move a heat by many times that much.", "With the Si on Cr, relaxing moves the nearest atoms: 3 N by 0.25 Å inwards. The Si ends 0.43 Å off the site, and as nearest neighbours has 3 N at 1.81 to 1.85 Å. By the cell's stress and the host's bulk modulus, each atom of Si would swell the crystal by 2.3 Å³, or 23% of a mean atom's volume. The Si itself has next to no moment. The cell has a net moment of 1.90 μB.", "On Cr the Si would change the volume by +1.1 Å³, and has 3 N at 1.79 to 1.97 Å. On N1 it would change the volume by +12.8 Å³, ends 0.55 Å off the site, and has 6 Cr at 2.15 to 2.40 Å. On N2 it would change the volume by +14.4 Å³, and has 6 Cr at 2.21 to 2.25 Å.", "No site between the atoms was calculated. Each cell was relaxed again after the Si had been pushed 0.3 Å off its place, so that no symmetry could hold it. That lowered the cell's energy by 0.11 eV for the lone Si on N1, and the results above are for that form. A lower form may still have been missed. Zero-point motion and the entropy of vibrations are left out.", "The remaining notes are on the crystal's structure and ground state.", "Another structure of this formula, one built by analogy with a form of Mn₂N, in space group Pbcn, lies 11 meV per atom below the crystal.", "In its magnetic order, a distortion strains the crystal by up to 1.1% and shifts atoms by up to 0.08 Å, which is averaged out in the structure that is given."]}, "run_times": {"this_property": ["Choice of a supercell: 2 s on 16 vCPUs (AMD EPYC).", "r²SCAN single point (18 atoms, 768 k-points, spin-polarised): 31 s on 16 vCPUs (AMD EPYC).", "r²SCAN single point, 7 runs (spin-polarised): from 38 s (18 atoms, 768 k-points) to 14 min (72 atoms, 192 k-points) on 16 vCPUs (AMD EPYC), summing to 42 min.", "r²SCAN relaxation in a fixed cell, 13 runs (72 atoms, 3×3×3 k-mesh, spin-polarised): from 70 s (6 steps) to 8.7 min (12 steps) on 16 vCPUs (AMD EPYC), summing to 51 min.", "Together these used 25 vCPU-hours.", "Its runs, timed or not, include those on the perfect crystal, but not any shared ones behind its elements' energies and its competing phases."]}}